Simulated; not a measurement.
{"formula": "Hf2TiIn", "space_group": "I4/mmm", "property": "Bader charges", "method": {"name": "r²SCAN, with Bader's analysis of the density", "program": "our DFT code", "known_error": "In our tests on over 100 crystals, our DFT code's and VASP's mean charges of an element differed by 0.01 e in the median, and by about 0.3 e at most, in perchlorates, where our DFT code's match a calculation with all the electrons."}, "notes": ["A Bader charge is not an oxidation state: in a salt it's usually smaller, and in an alloy it also counts how the atoms share the space.", "Our own script averages the atoms' charges, and gives any maximum of the density on a bond between two like atoms of a non-metal or metalloid to those atoms.", "Electrons between the atoms, as in an electride, count as an atom's unless the density has a maximum there.", "The values leave out spin–orbit coupling."], "caution": "The crystal's structure or ground state is in some doubt; see the notes after the results.", "values": {"mean_charges_e": {"Hf": 0.33, "Ti": 0.66, "In": -1.31}, "mean_basin_volumes_Å3": {"Hf": 20.4, "Ti": 14.9, "In": 26.6}}, "structure": {"cell": {"a": 4.256, "c": 9.094}, "sites": [["Hf", "4d", 0, 0.5, 0.25], ["Ti", "2a", 0, 0, 0], ["In", "2b", 0, 0, 0.5]], "relaxed_in": "r²SCAN", "starting_structure": "a calculated one from the Alexandria database"}, "ground_state": {"method": "r²SCAN", "program": "our DFT code", "energy_above_hull_meV_per_atom": 17, "magnetic_order": "antiferromagnetic"}, "notes_on_the_results": {"notes": ["The remaining notes are on the crystal's structure and ground state.", "Only some starts reach its moments, and DFT often gives such a metal moments that the real one lacks, so this one's may not be real.", "In its magnetic order, a distortion strains the crystal by up to 0.4%, which is averaged out in the structure that is given."]}, "run_times": {"this_property": ["Our DFT code, r²SCAN single point with Bader charges (8 atoms, 1,600 k-points, spin-polarised): 68 s on 16 vCPUs (AMD EPYC)."]}}